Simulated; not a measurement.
{"formula": "BaNi2SnSb", "space_group": "P4/nmm", "property": "Bader charges", "method": {"name": "r²SCAN, with Bader's analysis of the density", "program": "our DFT code", "known_error": "In our tests on over 100 crystals, our DFT code's and VASP's mean charges of an element differed by 0.01 e in the median, and by about 0.3 e at most, in perchlorates, where our DFT code's match a calculation with all the electrons."}, "notes": ["Sites are numbered by element in the order of the structure's list, and are given only where an element's atoms differ by 0.05 e or more.", "A Bader charge is not an oxidation state: in a salt it's usually smaller, and in an alloy it also counts how the atoms share the space.", "Our own script averages the atoms' charges, and gives any maximum of the density on a bond between two like atoms of a non-metal or metalloid to those atoms.", "Electrons between the atoms, as in an electride, count as an atom's unless the density has a maximum there.", "The values leave out spin–orbit coupling."], "values": {"mean_charges_e": {"Ba": 1.22, "Ni": -0.36, "Sn": -0.05, "Sb": -0.46}, "charges_of_unlike_sites_e": {"Ni1": -0.2, "Ni2": -0.51}, "mean_basin_volumes_Å3": {"Ba": 24.7, "Ni": 16.8, "Sn": 24.0, "Sb": 27.1}}, "structure": {"origin_choice": 2, "cell": {"a": 4.547, "c": 10.575}, "sites": [["Ba", "2c", 0.25, 0.25, 0.2423], ["Ni", "2a", 0.75, 0.25, 0], ["Ni", "2c", 0.25, 0.25, 0.6269], ["Sn", "2b", 0.75, 0.25, 0.5], ["Sb", "2c", 0.25, 0.25, 0.8806]], "relaxed_in": "r²SCAN", "starting_structure": "a calculated one from the Open Quantum Materials Database"}, "ground_state": {"method": "r²SCAN", "program": "our DFT code", "energy_above_hull_meV_per_atom": 108, "magnetic_order": "none"}, "run_times": {"this_property": ["Our DFT code, r²SCAN single point with Bader charges (10 atoms, 384 k-points): 34 s on 4 vCPUs (AMD EPYC)."]}}